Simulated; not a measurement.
{"material": "amorphous SiTiO₄ on InGaP₂", "family": "amorphous insulators on silicon, germanium and other cubic channels", "design": {"channel": "InGaP2", "host": "Si", "guest": "Ti", "share": 0.5, "nitrogen": 0}, "what": "one periodic stack of amorphous SiTiO₄ and InGaP₂(001), with two interfaces", "formula": "Ga24In24Ti23O104P40Si23", "method": "A stack is periodic, with two abrupt interfaces on InGaP₂(001), and has no native oxide, interlayer, hydrogen or fixed charge. Both of the channel's faces end in Ga and In. The insulator has just enough extra anions to take the electrons of the faces' cut bonds. The channel is an unstrained, ordered cell of eight atoms, and not a random alloy. The insulator was melted and quenched between the faces by the learned potential PET-MAD, with every mass set to 25 u, under restraints that keep the channel whole, its back bonds free of anions, the anions apart and the film unpolarised. Then r²SCAN relaxed it for up to about eight steps at one k-point, with the channel's inner planes held, and lined up the two sides by the potentials at their atoms. The insulator's edges are medians over 6 cells of the glass alone, which PET-MAD quenched and r²SCAN relaxed. They are from PBE0 with 1/ε∞ of exact exchange, in one snapshot of PET-MAD's zero-point and 300 K vibrations. The channel's edges are HSE06's at r²SCAN's lattice, with the valence edge raised as spin–orbit coupling raises r²SCAN's. The code is our DFT code, but for the channel's lattice and spin–orbit shift and the glass's ε∞, which are VASP's.", "check_against_measurements": {"summary": "This method failed its check, against internal photoemission from one group on 12 channels and photoemission from seven groups on silicon. Between channels, a change in the insulator's conduction edge over the channel's valence edge was 0.68 eV off (root mean square), where 0.5 was allowed and predicting no change gives 0.70. A change of insulator was 0.69 eV off for electrons, against 0.64, and 0.87 for holes, against 0.92. Without silica, both were about twice as far off as predicting no change. Against internal photoemission, the conduction edges of insulators other than silica lay 0.5 eV too low on silicon, on average, and 0.5 eV too high on germanium. Barriers for holes were 0.7 eV too high on average, and Al₂O₃'s and HfO₂'s on silicon 0.9 to 2.3 eV too high. Nine of the alloy channels weren't compared, SiGe among them. The channel's gap, which the barrier for electrons subtracts, is unchecked, as are the density, the permittivity and the bonds.", "properties": {}}, "caveats": ["The potential feels no long-range field, and it sets where the ions near the interface end up, and so the interface's dipole. Melting eight pairs again in r²SCAN moved their mean barriers by up to 0.7 eV, and the standard errors leave that out.", "A stack has a gap if r²SCAN gives it over 0.3 eV at its one k-point. The others are averaged in, and the mean is unsound if they are the majority.", "By our own rule, a cell is partly crystallised if its cations' strongest Bragg peak is over half a perfect crystal's. Glassy ones have 0.15 to 0.4 of it, and some lie between.", "The hybrid's gaps of these glasses can miss those of real films by about 2 eV either way. Silica's is 9.9 eV against a measured 8.9 (Afanas'ev and Stesmans, 2000)."], "this_stack": {"electron_barrier_ev": 2.131, "hole_barrier_ev": 2.707, "r2scan_gap_at_one_k_point_ev": 2.053}, "mean_of_all_stacks": {"electron_barrier_ev": 1.81, "hole_barrier_ev": 3.028, "percent_with_a_gap": 100.0}, "partly_crystallised": false, "strongest_bragg_peak_of_the_cations": 0.206, "mean_atom_of_the_channel_faces": {"bonds_to_insulator_anions": 2.062, "bonds_to_insulator_cations": 0.125, "bonds_along_the_face": 0.0, "share_with_under_four_bonds": 0.062}, "largest_force_left_ev_angstrom": 0.155, "quench_ps": 13.8, "structure_from_learned_potential": {"lattice_angstrom": [[11.355, 0.0, 0.0], [0.0, 11.355, 0.0], [0.0, 0.0, 33.834]], "sites_fractional": [["Ga", 0.9891, 0.0053, 0.4106], ["In", 0.2737, 0.265, 0.4209], ["Ga", 0.0172, 0.5152, 0.4162], ["In", 0.2166, 0.7386, 0.4242], ["Ga", 0.5162, 0.0092, 0.4099], ["In", 0.7852, 0.2789, 0.4213], ["Ga", 0.4956, 0.4928, 0.4143], ["In", 0.7653, 0.7829, 0.424], ["P", 0.1232, 0.3725, 0.3784], ["P", 0.3876, 0.13, 0.3751], ["P", 0.1091, 0.8713, 0.3761], ["P", 0.3796, 0.6345, 0.3806], ["P", 0.6231, 0.3706, 0.3785], ["P", 0.8879, 0.1423, 0.373], ["P", 0.6189, 0.8663, 0.3743], ["P", 0.883, 0.6356, 0.3807], ["Ga", 0.009, 0.2561, 0.3338], ["In", 0.2489, 0.999, 0.336], ["Ga", 0.9974, 0.7493, 0.3348], ["In", 0.2537, 0.5042, 0.3365], ["Ga", 0.5052, 0.2512, 0.3347], ["In", 0.752, 0.0038, 0.3353], ["Ga", 0.4972, 0.7457, 0.3354], ["In", 0.7517, 0.5052, 0.3369], ["P", 0.1144, 0.125, 0.2936], ["P", 0.3856, 0.375, 0.2936], ["P", 0.1144, 0.625, 0.2936], ["P", 0.3856, 0.875, 0.2936], ["P", 0.6144, 0.125, 0.2936], ["P", 0.8856, 0.375, 0.2936], ["P", 0.6144, 0.625, 0.2936], ["P", 0.8856, 0.875, 0.2936], ["Ga", 0.0, 0.0, 0.2517], ["In", 0.25, 0.25, 0.2517], ["Ga", 0.0, 0.5, 0.2517], ["In", 0.25, 0.75, 0.2517], ["Ga", 0.5, 0.0, 0.2517], ["In", 0.75, 0.25, 0.2517], ["Ga", 0.5, 0.5, 0.2517], ["In", 0.75, 0.75, 0.2517], ["P", 0.1144, 0.375, 0.2098], ["P", 0.3856, 0.125, 0.2098], ["P", 0.1144, 0.875, 0.2098], ["P", 0.3856, 0.625, 0.2098], ["P", 0.6144, 0.375, 0.2098], ["P", 0.8856, 0.125, 0.2098], ["P", 0.6144, 0.875, 0.2098], ["P", 0.8856, 0.625, 0.2098], ["Ga", 0.0, 0.25, 0.1678], ["In", 0.25, 0.0, 0.1678], ["Ga", 0.0, 0.75, 0.1678], ["In", 0.25, 0.5, 0.1678], ["Ga", 0.5, 0.25, 0.1678], ["In", 0.75, 0.0, 0.1678], ["Ga", 0.5, 0.75, 0.1678], ["In", 0.75, 0.5, 0.1678], ["P", 0.1144, 0.125, 0.1258], ["P", 0.3856, 0.375, 0.1258], ["P", 0.1144, 0.625, 0.1258], ["P", 0.3856, 0.875, 0.1258], ["P", 0.6144, 0.125, 0.1258], ["P", 0.8856, 0.375, 0.1258], ["P", 0.6144, 0.625, 0.1258], ["P", 0.8856, 0.875, 0.1258], ["Ga", 0.9984, 0.998, 0.0847], ["In", 0.2467, 0.253, 0.0844], ["Ga", 0.9927, 0.5072, 0.085], ["In", 0.2448, 0.756, 0.0836], ["Ga", 0.501, 0.9983, 0.0842], ["In", 0.7477, 0.2486, 0.0832], ["Ga", 0.5039, 0.4983, 0.0858], ["In", 0.7457, 0.7552, 0.0831], ["P", 0.1154, 0.3921, 0.0449], ["P", 0.3756, 0.1187, 0.0422], ["P", 0.0986, 0.87, 0.0406], ["P", 0.3942, 0.6295, 0.0464], ["P", 0.6129, 0.3756, 0.0417], ["P", 0.8857, 0.1213, 0.0434], ["P", 0.63, 0.904, 0.0408], ["P", 0.8682, 0.6117, 0.0408], ["Ga", 0.0031, 0.2569, 0.0093], ["In", 0.2217, 0.0164, 0.0014], ["Ga", 0.9625, 0.7544, 0.0008], ["In", 0.2527, 0.5125, 0.0046], ["Ga", 0.4674, 0.2719, 0.0074], ["In", 0.8094, 0.0226, 0.9813], ["Ga", 0.5423, 0.7395, 0.0173], ["In", 0.747, 0.4785, 0.9916], ["O", 0.6384, 0.8407, 0.9262], ["O", 0.2489, 0.6831, 0.7394], ["Ti", 0.4823, 0.6024, 0.6081], ["O", 0.0016, 0.6907, 0.8779], ["Si", 0.6767, 0.7253, 0.7779], ["O", 0.7507, 0.0756, 0.6778], ["O", 0.7679, 0.4772, 0.6279], ["O", 0.1563, 0.9592, 0.9498], ["O", 0.0724, 0.244, 0.5812], ["O", 0.604, 0.5806, 0.4443], ["O", 0.5686, 0.6528, 0.7569], ["O", 0.8582, 0.6945, 0.6132], ["Si", 0.4758, 0.8669, 0.5677], ["O", 0.7784, 0.6456, 0.6826], ["O", 0.1763, 0.678, 0.6689], ["O", 0.3694, 0.2137, 0.856], ["O", 0.2295, 0.6396, 0.8845], ["O", 0.8641, 0.9428, 0.4396], ["Ti", 0.741, 0.0364, 0.4676], ["O", 0.7125, 0.4833, 0.8594], ["Ti", 0.116, 0.9873, 0.653], ["O", 0.038, 0.7163, 0.5605], ["Ti", 0.1247, 0.756, 0.7094], ["O", 0.4663, 0.201, 0.5935], ["O", 0.542, 0.3462, 0.8858], ["O", 0.0262, 0.4625, 0.6016], ["Si", 0.0181, 0.3294, 0.6165], ["Si", 0.5098, 0.2198, 0.8611], ["O", 0.9734, 0.7157, 0.7214], ["O", 0.0539, 0.2602, 0.9119], ["Ti", 0.5, 0.5167, 0.7709], ["Ti", 0.7607, 0.0123, 0.5682], ["O", 0.0078, 0.5045, 0.5128], ["O", 0.2214, 0.102, 0.6397], ["O", 0.3517, 0.3192, 0.5436], ["O", 0.6291, 0.651, 0.6208], ["O", 0.6183, 0.8325, 0.8025], ["Si", 0.4965, 0.9055, 0.8088], ["O", 0.681, 0.6663, 0.524], ["Si", 0.3965, 0.8644, 0.4845], ["O", 0.6617, 0.4532, 0.9391], ["O", 0.8115, 0.1802, 0.4723], ["O", 0.8437, 0.9576, 0.613], ["Si", 0.3148, 0.6443, 0.9224], ["O", 0.922, 0.0591, 0.936], ["Ti", 0.9479, 0.8044, 0.5889], ["O", 0.2759, 0.3434, 0.9108], ["O", 0.3012, 0.1783, 0.4747], ["Si", 0.7599, 0.6161, 0.6359], ["O", 0.6476, 0.0871, 0.4289], ["O", 0.4083, 0.6109, 0.6537], ["O", 0.6122, 0.1918, 0.7278], ["Si", 0.5179, 0.0867, 0.6146], ["Si", 0.6419, 0.1664, 0.682], ["O", 0.4431, 0.7328, 0.5772], ["Ti", 0.0443, 0.3995, 0.8055], ["O", 0.475, 0.4445, 0.5954], ["O", 0.8935, 0.3393, 0.9771], ["O", 0.6863, 0.0633, 0.519], ["Si", 0.1188, 0.6466, 0.8549], ["Ti", 0.0758, 0.0856, 0.9321], ["O", 0.464, 0.9536, 0.4564], ["O", 0.6477, 0.6736, 0.9813], ["O", 0.7838, 0.2992, 0.8977], ["Ti", 0.4895, 0.8804, 0.9083], ["O", 0.2311, 0.5473, 0.5589], ["O", 0.0919, 0.2922, 0.6551], ["O", 0.173, 0.0921, 0.8855], ["O", 0.1465, 0.3861, 0.764], ["O", 0.8513, 0.8686, 0.6819], ["O", 0.4402, 0.7297, 0.4826], ["Si", 0.3966, 0.3257, 0.5896], ["O", 0.8029, 0.6754, 0.9214], ["O", 0.4802, 0.9155, 0.8566], ["Ti", 0.5192, 0.1834, 0.7721], ["O", 0.7536, 0.6337, 0.804], ["Ti", 0.2979, 0.5847, 0.6913], ["Ti", 0.554, 0.6177, 0.4929], ["Si", 0.9416, 0.6371, 0.9176], ["Si", 0.8415, 0.7502, 0.7076], ["Si", 0.5475, 0.1123, 0.9388], ["O", 0.4907, 0.028, 0.7847], ["O", 0.9155, 0.4131, 0.4455], ["O", 0.0208, 0.2775, 0.4997], ["Si", 0.7535, 0.3379, 0.6211], ["O", 0.4566, 0.0007, 0.9425], ["O", 0.401, 0.913, 0.5296], ["O", 0.2981, 0.3208, 0.6237], ["O", 0.2209, 0.4538, 0.6916], ["O", 0.619, 0.871, 0.5558], ["O", 0.1106, 0.1636, 0.9831], ["O", 0.4017, 0.2881, 0.7664], ["Si", 0.9409, 0.3968, 0.4939], ["O", 0.0666, 0.8838, 0.6165], ["O", 0.5785, 0.2706, 0.5035], ["O", 0.6533, 0.077, 0.5988], ["O", 0.7613, 0.7822, 0.7452], ["O", 0.4865, 0.4885, 0.5105], ["O", 0.1212, 0.053, 0.5236], ["O", 0.9786, 0.0576, 0.6662], ["Si", 0.6801, 0.3982, 0.8958], ["Si", 0.7262, 0.7569, 0.9507], ["O", 0.6726, 0.2844, 0.6566], ["Si", 0.2242, 0.2391, 0.6543], ["O", 0.257, 0.8756, 0.47], ["O", 0.4135, 0.5406, 0.9193], ["O", 0.102, 0.2789, 0.8335], ["Ti", 0.437, 0.3389, 0.4993], ["O", 0.3904, 0.7669, 0.9219], ["O", 0.1077, 0.0706, 0.4409], ["Ti", 0.0209, 0.1708, 0.5389], ["O", 0.3895, 0.5759, 0.8057], ["O", 0.7015, 0.3034, 0.5775], ["O", 0.4009, 0.4888, 0.7292], ["O", 0.8776, 0.4288, 0.8038], ["O", 0.5821, 0.2209, 0.8204], ["Ti", 0.2072, 0.2354, 0.8724], ["O", 0.0939, 0.5199, 0.835], ["O", 0.6581, 0.1012, 0.9668], ["O", 0.4018, 0.3857, 0.4443], ["O", 0.6368, 0.4426, 0.7873], ["O", 0.12, 0.6033, 0.4431], ["O", 0.481, 0.2321, 0.9535], ["O", 0.3852, 0.8285, 0.7931], ["O", 0.2418, 0.6336, 0.9625], ["O", 0.8657, 0.1335, 0.5524], ["O", 0.9438, 0.4943, 0.9139], ["O", 0.4565, 0.9625, 0.6025], ["O", 0.0086, 0.6805, 0.9567], ["Ti", 0.2787, 0.3584, 0.7337], ["Ti", 0.0864, 0.5547, 0.5596], ["O", 0.7001, 0.8503, 0.4795], ["O", 0.1629, 0.73, 0.8188], ["O", 0.5259, 0.1044, 0.6619], ["Si", 0.751, 0.4914, 0.8128], ["Si", 0.7119, 0.8041, 0.5253], ["O", 0.8846, 0.2841, 0.6245], ["Ti", 0.7235, 0.2467, 0.5275], ["Ti", 0.9234, 0.3383, 0.9224], ["Si", 0.8528, 0.9942, 0.6602], ["O", 0.8224, 0.8345, 0.9777], ["O", 0.8326, 0.8579, 0.5449], ["O", 0.811, 0.3736, 0.5128], ["O", 0.5687, 0.1243, 0.8914], ["Ti", 0.4114, 0.3845, 0.9289], ["O", 0.3778, 0.3937, 0.9847], ["O", 0.2757, 0.2362, 0.6992], ["Ti", 0.2087, 0.0465, 0.4795], ["Ti", 0.2977, 0.7002, 0.7915], ["O", 0.1537, 0.9077, 0.6982]]}, "structure_after_r2scan": {"lattice_angstrom": [[11.355, 0.0, 0.0], [0.0, 11.355, 0.0], [0.0, 0.0, 33.834]], "sites_fractional": [["Ga", 0.9902, 0.0083, 0.4096], ["In", 0.2665, 0.2596, 0.4217], ["Ga", 0.0182, 0.515, 0.4193], ["In", 0.2214, 0.7361, 0.4242], ["Ga", 0.5176, 0.0088, 0.4084], ["In", 0.7869, 0.2825, 0.4225], ["Ga", 0.4866, 0.4866, 0.4164], ["In", 0.7716, 0.7878, 0.4225], ["P", 0.12, 0.3729, 0.3794], ["P", 0.3859, 0.1307, 0.3753], ["P", 0.1091, 0.8694, 0.3763], ["P", 0.3794, 0.6323, 0.3804], ["P", 0.6203, 0.3702, 0.3798], ["P", 0.8866, 0.146, 0.3729], ["P", 0.6199, 0.8641, 0.3735], ["P", 0.8841, 0.6335, 0.3816], ["Ga", 0.0088, 0.2569, 0.3337], ["In", 0.2484, 0.9983, 0.3362], ["Ga", 0.9974, 0.748, 0.3349], ["In", 0.2519, 0.5023, 0.3368], ["Ga", 0.5045, 0.2506, 0.3349], ["In", 0.7521, 0.0046, 0.3356], ["Ga", 0.497, 0.7447, 0.335], ["In", 0.7501, 0.504, 0.3376], ["P", 0.1144, 0.125, 0.2936], ["P", 0.3856, 0.375, 0.2936], ["P", 0.1144, 0.625, 0.2936], ["P", 0.3856, 0.875, 0.2936], ["P", 0.6144, 0.125, 0.2936], ["P", 0.8856, 0.375, 0.2936], ["P", 0.6144, 0.625, 0.2936], ["P", 0.8856, 0.875, 0.2936], ["Ga", 0.0, 0.0, 0.2517], ["In", 0.25, 0.25, 0.2517], ["Ga", 0.0, 0.5, 0.2517], ["In", 0.25, 0.75, 0.2517], ["Ga", 0.5, 0.0, 0.2517], ["In", 0.75, 0.25, 0.2517], ["Ga", 0.5, 0.5, 0.2517], ["In", 0.75, 0.75, 0.2517], ["P", 0.1144, 0.375, 0.2098], ["P", 0.3856, 0.125, 0.2098], ["P", 0.1144, 0.875, 0.2098], ["P", 0.3856, 0.625, 0.2098], ["P", 0.6144, 0.375, 0.2098], ["P", 0.8856, 0.125, 0.2098], ["P", 0.6144, 0.875, 0.2098], ["P", 0.8856, 0.625, 0.2098], ["Ga", 0.0, 0.25, 0.1678], ["In", 0.25, 0.0, 0.1678], ["Ga", 0.0, 0.75, 0.1678], ["In", 0.25, 0.5, 0.1678], ["Ga", 0.5, 0.25, 0.1678], ["In", 0.75, 0.0, 0.1678], ["Ga", 0.5, 0.75, 0.1678], ["In", 0.75, 0.5, 0.1678], ["P", 0.1144, 0.125, 0.1258], ["P", 0.3856, 0.375, 0.1258], ["P", 0.1144, 0.625, 0.1258], ["P", 0.3856, 0.875, 0.1258], ["P", 0.6144, 0.125, 0.1258], ["P", 0.8856, 0.375, 0.1258], ["P", 0.6144, 0.625, 0.1258], ["P", 0.8856, 0.875, 0.1258], ["Ga", 0.9999, 0.9966, 0.0842], ["In", 0.2483, 0.2517, 0.0839], ["Ga", 0.9949, 0.5051, 0.0844], ["In", 0.247, 0.7536, 0.0833], ["Ga", 0.5031, 0.9966, 0.0841], ["In", 0.7493, 0.2471, 0.0828], ["Ga", 0.505, 0.4971, 0.0854], ["In", 0.7474, 0.7529, 0.0828], ["P", 0.1187, 0.3914, 0.0436], ["P", 0.378, 0.1165, 0.0421], ["P", 0.0993, 0.8674, 0.0399], ["P", 0.3968, 0.6284, 0.0456], ["P", 0.6143, 0.3739, 0.0408], ["P", 0.8878, 0.1198, 0.0426], ["P", 0.6333, 0.9028, 0.0404], ["P", 0.8683, 0.6083, 0.0402], ["Ga", 0.0067, 0.2547, 0.0082], ["In", 0.2237, 0.014, 0.0012], ["Ga", 0.9632, 0.7504, 0.0003], ["In", 0.2586, 0.5106, 0.0026], ["Ga", 0.4702, 0.267, 0.0062], ["In", 0.814, 0.0181, 0.9804], ["Ga", 0.5456, 0.7382, 0.0164], ["In", 0.7475, 0.4759, 0.99], ["O", 0.6414, 0.8306, 0.9223], ["O", 0.2232, 0.6626, 0.7384], ["Ti", 0.4291, 0.5694, 0.5978], ["O", 0.0058, 0.6888, 0.8785], ["Si", 0.6585, 0.7115, 0.7747], ["O", 0.7315, 0.046, 0.6768], ["O", 0.7485, 0.4591, 0.6247], ["O", 0.168, 0.9602, 0.9478], ["O", 0.0647, 0.2218, 0.5824], ["O", 0.581, 0.5632, 0.4519], ["O", 0.5486, 0.634, 0.7576], ["O", 0.8158, 0.679, 0.6071], ["Si", 0.4741, 0.8465, 0.5632], ["O", 0.7342, 0.6322, 0.6758], ["O", 0.1496, 0.657, 0.6676], ["O", 0.3719, 0.2108, 0.8526], ["O", 0.2265, 0.6147, 0.8844], ["O", 0.8654, 0.947, 0.439], ["Ti", 0.7368, 0.0352, 0.4666], ["O", 0.7133, 0.4788, 0.8582], ["Ti", 0.0933, 0.9561, 0.6558], ["O", 0.0293, 0.6781, 0.5673], ["Ti", 0.0907, 0.7218, 0.7097], ["O", 0.4449, 0.1632, 0.5898], ["O", 0.5473, 0.3364, 0.8839], ["O", 0.039, 0.4397, 0.6056], ["Si", 0.0134, 0.3047, 0.6183], ["Si", 0.5119, 0.2115, 0.8591], ["O", 0.9381, 0.6708, 0.7163], ["O", 0.0602, 0.2574, 0.9123], ["Ti", 0.4828, 0.4934, 0.7703], ["Ti", 0.7492, 0.9965, 0.5665], ["O", 0.042, 0.4749, 0.5199], ["O", 0.2074, 0.0663, 0.6462], ["O", 0.3364, 0.3002, 0.5436], ["O", 0.5862, 0.6134, 0.612], ["O", 0.6075, 0.8256, 0.7978], ["Si", 0.486, 0.8986, 0.8046], ["O", 0.673, 0.6562, 0.5205], ["Si", 0.3952, 0.8664, 0.4817], ["O", 0.6615, 0.4449, 0.9376], ["O", 0.8046, 0.1817, 0.4729], ["O", 0.827, 0.9364, 0.611], ["Si", 0.3196, 0.6363, 0.9196], ["O", 0.9293, 0.0525, 0.9354], ["Ti", 0.9277, 0.7773, 0.5886], ["O", 0.282, 0.3368, 0.9097], ["O", 0.2996, 0.1739, 0.4756], ["Si", 0.7161, 0.5964, 0.6293], ["O", 0.6494, 0.0881, 0.4269], ["O", 0.3772, 0.6032, 0.6463], ["O", 0.6012, 0.1757, 0.7257], ["Si", 0.5051, 0.0571, 0.6132], ["Si", 0.6283, 0.1438, 0.6801], ["O", 0.4442, 0.7089, 0.5619], ["Ti", 0.0379, 0.3954, 0.8035], ["O", 0.4566, 0.4079, 0.5987], ["O", 0.8964, 0.3363, 0.976], ["O", 0.6775, 0.0615, 0.5173], ["Si", 0.1194, 0.6401, 0.8545], ["Ti", 0.0822, 0.083, 0.9308], ["O", 0.4746, 0.9502, 0.4556], ["O", 0.649, 0.6708, 0.9802], ["O", 0.7894, 0.2949, 0.8962], ["Ti", 0.4928, 0.8743, 0.904], ["O", 0.2595, 0.5475, 0.5757], ["O", 0.0798, 0.2605, 0.6577], ["O", 0.1761, 0.0914, 0.883], ["O", 0.141, 0.3806, 0.7618], ["O", 0.8412, 0.8413, 0.678], ["O", 0.422, 0.7274, 0.4773], ["Si", 0.3799, 0.2909, 0.5897], ["O", 0.808, 0.6648, 0.9225], ["O", 0.4761, 0.913, 0.8524], ["Ti", 0.5124, 0.1783, 0.7708], ["O", 0.7425, 0.6259, 0.8009], ["Ti", 0.2818, 0.572, 0.6875], ["Ti", 0.5276, 0.6154, 0.4981], ["Si", 0.9479, 0.6318, 0.9181], ["Si", 0.8118, 0.7225, 0.702], ["Si", 0.5492, 0.1029, 0.9373], ["O", 0.4754, 0.0239, 0.7816], ["O", 0.9231, 0.4143, 0.4513], ["O", 0.0247, 0.256, 0.4991], ["Si", 0.7421, 0.3195, 0.62], ["O", 0.4611, 0.9888, 0.9409], ["O", 0.4025, 0.9101, 0.5273], ["O", 0.2813, 0.2796, 0.6236], ["O", 0.2127, 0.4353, 0.6872], ["O", 0.6188, 0.8613, 0.5526], ["O", 0.1141, 0.1602, 0.9825], ["O", 0.4081, 0.3012, 0.7654], ["Si", 0.9552, 0.3828, 0.4986], ["O", 0.0436, 0.857, 0.6177], ["O", 0.5768, 0.2818, 0.5026], ["O", 0.6408, 0.0568, 0.5976], ["O", 0.7346, 0.7641, 0.7391], ["O", 0.4557, 0.4878, 0.5175], ["O", 0.1141, 0.0352, 0.523], ["O", 0.9594, 0.0372, 0.6647], ["Si", 0.6837, 0.3915, 0.8942], ["Si", 0.7281, 0.7515, 0.9491], ["O", 0.6642, 0.2604, 0.6551], ["Si", 0.2121, 0.2059, 0.6574], ["O", 0.2577, 0.8861, 0.4664], ["O", 0.4196, 0.5336, 0.9176], ["O", 0.0998, 0.2813, 0.8333], ["Ti", 0.4275, 0.3362, 0.501], ["O", 0.3914, 0.7597, 0.9134], ["O", 0.1094, 0.0784, 0.4381], ["Ti", 0.0145, 0.1505, 0.539], ["O", 0.3712, 0.5583, 0.8036], ["O", 0.6911, 0.2802, 0.5768], ["O", 0.3858, 0.4865, 0.7256], ["O", 0.8705, 0.4223, 0.8013], ["O", 0.5841, 0.2073, 0.8181], ["Ti", 0.2103, 0.2345, 0.8707], ["O", 0.085, 0.5218, 0.8305], ["O", 0.6633, 0.0936, 0.9637], ["O", 0.3911, 0.3819, 0.4462], ["O", 0.6271, 0.4315, 0.7876], ["O", 0.119, 0.6073, 0.4454], ["O", 0.4833, 0.2225, 0.9527], ["O", 0.3787, 0.8175, 0.7882], ["O", 0.2564, 0.637, 0.9616], ["O", 0.8608, 0.1121, 0.5513], ["O", 0.9529, 0.4896, 0.9131], ["O", 0.4529, 0.9269, 0.6022], ["O", 0.015, 0.6736, 0.9573], ["Ti", 0.2717, 0.3522, 0.7312], ["Ti", 0.1063, 0.5338, 0.5676], ["O", 0.7038, 0.847, 0.4779], ["O", 0.1686, 0.7285, 0.8206], ["O", 0.5107, 0.0839, 0.6601], ["Si", 0.7433, 0.4842, 0.8108], ["Si", 0.7112, 0.791, 0.5223], ["O", 0.876, 0.2732, 0.6238], ["Ti", 0.7198, 0.2408, 0.5259], ["Ti", 0.9281, 0.3343, 0.9217], ["Si", 0.8359, 0.9694, 0.6583], ["O", 0.8239, 0.83, 0.9759], ["O", 0.8328, 0.8403, 0.5425], ["O", 0.8276, 0.3625, 0.5194], ["O", 0.5666, 0.1146, 0.8897], ["Ti", 0.418, 0.3778, 0.9277], ["O", 0.3825, 0.389, 0.9832], ["O", 0.2692, 0.2183, 0.7014], ["Ti", 0.2027, 0.0475, 0.4787], ["Ti", 0.2897, 0.6888, 0.7883], ["O", 0.1121, 0.8764, 0.7021]]}, "definitions": "The barrier for holes is the channel's valence edge less the insulator's, and that for electrons is the insulator's conduction edge less the channel's. By our own rule, the glass's valence edge passes over one filled level for every 20 anions, which in oxides usually puts it 0.2 to 0.7 eV under the highest, and with nitrogen can put it further. Its conduction edge passes over up to as many empty levels that are spread over fewer than ten atoms.", "run_times": ["r²SCAN and HSE06 on the channel's crystal in our DFT code (8 atoms): 85 s on 16 vCPUs (Intel Xeon).", "melt, quench and vibrations of the glass with PET-MAD, 6 runs (108 atoms): 1,523 to 1,794 s each on 4 vCPUs (AMD EPYC).", "r²SCAN relaxation of the glass in our DFT code, 6 runs (108 atoms): 120 to 545 s each on 16 vCPUs (AMD EPYC, Intel Xeon).", "levels of the glass in our DFT code, once with HSE06 and twice with dielectric-dependent PBE0, 6 runs (108 atoms): 301 to 599 s each on 16 vCPUs (AMD EPYC, Intel Xeon).", "melt and quench of the insulator on the channel with PET-MAD, 10 runs (238 atoms): 766 to 1,601 s each on 16 vCPUs (AMD EPYC, Intel Xeon).", "r²SCAN relaxation of the stack in our DFT code, 10 runs (238 atoms): 201 to 669 s each on 16 vCPUs (AMD EPYC, Intel Xeon)."]}